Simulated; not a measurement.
{"film": "amorphous InGaZnO₄", "defect": "one added H", "method": "Plane-wave PAW DFT in VASP 6.6.1, with the potentials In_d, Ga_d_GW, Zn, O and H, at 450 eV, in a periodic amorphous cell of about 72 metal atoms, made self-consistent at the one k-point (¼, ¼, ¼). Each run begins with a rough one in PBEsol, which in a charged cell gives a BRMIX warning, as it starts from neutral atoms. Every run is a single point at a structure that r²SCAN relaxed in our DFT code, in a cell that a learned potential had quenched. A defect's structure is a minimum from a search about one site. It needn't be the lowest there, nor its charge the stable one. The cell has one defect for about 100 O, and a uniform background cancels any charge. Its O are matched to the perfect film's by the least movement, which also names any vacant site, and a distance from the defect is from the nearest of that site and its H. The O K edge is the absorption of X-rays by one O's 1s electron, in the dipole approximation, as the mean of three polarisations. The cell is made self-consistent, without spin, with a whole 1s electron or half of one taken from that O and from the cell, in the meta-GGA r²SCAN or LAK. With that density held, the empty levels are found at four special k-points. A line's energy is its level, plus the cost in total energy of the whole hole in the same functional, plus one constant for each method, which puts crystalline ZnO's highest peak at 537.6 eV, the median of seven published spectra, which span 1.1 eV. Lines are Gaussians, 1 eV wide at half height, and there are no vibrations or excitations of a second electron. Everything is for 528 to 548 eV. The edge is where the cross-section first reaches 0.25 Mb, the mean energy is weighted by it, and a peak is a maximum that stands out by 3% of the highest. An initial-state shift is the depth of r²SCAN's 1s level with no hole, less the mean in the perfect cell. For that, the levels of the half of the atoms that lie furthest from the defect are aligned with the perfect cell's. The O is the hydroxyl's, or at a vacancy the one within 4 Å whose level the vacancy changes most, up or down. It's compared with the O at the same site of the perfect film. A film's spectrum would be the mean over all its O. The initial-state shifts aren't corrected for the charged defect's periodic images or background. In, Ga and Zn count as bonded to O within 2.65, 2.35 and 2.5 Å, and to H within 2.45, 2.2 and 2.25, and H to O within 1.3.", "film's_making": "The film is modelled by 8 cubic, periodic and stoichiometric cells of 168 atoms, with no surface and no hydrogen of their own. A learned potential cooled each from a melt, at 10 K/ps from 1,900 to 700 K, at no pressure. r²SCAN relaxed the cells to zero pressure, though a cube keeps a shear stress of about 1 GPa, and aged them: it put a vacancy (neutral, and +2) or a proton at each O, or a hydride beside each metal atom, relaxed, undid that and relaxed again, and kept any form that was over 0.04 eV lower with no O–O or metal–metal bond. A wider search can still find lower ones. A sputtered or ALD film isn't made so, and its structure may differ.", "known_errors": "At three sites in r²SCAN with a whole hole, a 3×3×3 mesh in place of the four k-points changed the cross-section by 1% on average, and moved the edge and peaks by at most 0.1 eV, though a faint peak can come or go. No larger cell was tried, and no second code has repeated a spectrum.", "lab_check": "Six measured peaks of crystalline β-Ga₂O₃, In₂O₃ and Mg(OH)₂ were compared with our nearest ones. On the scale that we had fixed beforehand, from the highest peaks of ZnO and MgO, r²SCAN's with a whole hole were 1.0 eV off on average, or 30% of the peaks' spacing, which misses our bar of 15%. That matched different peaks of MgO, so after seeing the spectra we set the scale here on ZnO alone. On it the miss is 0.5 eV (15%) with a whole hole in either functional, which is no fresh test. Half a hole does as well on the oxides, but gives no separate first peak in the hydroxide. The heights weren't checked, and we found no measured spectrum of a film like these or of a defect.", "series": "O K edges: added H atoms in amorphous InGaZnO₄", "cell": {"name": "cell 4, site 102", "atoms_with_no_defect": "In24 Ga24 Zn24 O96", "side_Å": 12.96, "film's_density_g/cm³": 5.84}, "charge": "+1", "hydrogen_is": "a hydroxyl", "atoms_within_4_Å_of_the_defect_or_described_below,_by_their_numbers_in_this_cell,_xyz_in_Å": "H 168: 0.00 0.00 0.00; O 127: -0.23 0.56 0.82; O 156: -0.08 -0.64 -1.41; In 9: -1.77 -1.06 1.33; Ga 46: 0.91 0.67 -2.20; Zn 49: 0.95 0.18 2.31; In 14: -0.51 2.45 -0.17; O 72: 1.66 1.83 -0.99; O 88: -2.73 0.15 -0.14; O 119: -0.71 1.79 -2.21; In 1: -2.10 0.01 -2.13; O 87: -1.35 -2.70 0.21; O 102: 2.73 -0.31 1.49; O 116: -0.39 -1.13 2.90; In 2: -0.15 -2.71 -1.63; Zn 52: 3.07 0.84 -0.03; O 89: 1.54 -3.03 -0.41; O 104: 3.21 -0.39 -1.67; O 100: 0.40 3.57 1.20", "O": "atom 127", "is": "a hydroxyl's O", "neighbours_(and_how_many_O_each_metal_has)": "Zn at 1.94 Å (4 O), In at 2.15 Å (5 O), In at 2.30 Å (5 O); H at 1.016 Å", "from_the_defect_Å": 1.02, "in_the_perfect_film": "Zn at 1.85 Å (4 O), In at 2.01 Å (5 O), In at 2.08 Å (5 O)", "moved_from_there_Å": 0.52, "initial-state_shift_in_r²SCAN_eV": 0.92, "of_which_the_change_from_the_perfect_film_eV": 1.7, "absorption_in_the_perfect_film": {"cross-section_in_Mb_at_every_0.5_eV_from_528_eV": {"r²SCAN, whole hole": "0.00 0.00 0.00 0.00 0.01 0.03 0.11 0.23 0.42 0.61 0.72 0.79 0.86 0.92 0.84 0.73 0.63 0.56 0.61 0.66 0.66 0.57 0.48 0.45 0.41 0.39 0.45 0.50 0.50 0.47 0.47 0.46 0.42 0.37 0.36 0.38 0.41 0.44 0.49 0.52 0.51", "r²SCAN, half a hole": "0.00 0.00 0.00 0.01 0.03 0.08 0.14 0.24 0.39 0.53 0.64 0.76 0.89 0.96 0.96 0.88 0.74 0.73 0.81 0.85 0.76 0.64 0.60 0.56 0.48 0.49 0.54 0.58 0.56 0.57 0.58 0.53 0.46 0.42 0.43 0.44 0.45 0.50 0.56 0.55 0.53", "LAK, whole hole": "0.00 0.00 0.00 0.00 0.01 0.05 0.13 0.26 0.45 0.63 0.75 0.85 0.95 0.90 0.76 0.67 0.57 0.52 0.57 0.63 0.61 0.52 0.44 0.41 0.38 0.38 0.45 0.50 0.50 0.46 0.45 0.44 0.39 0.35 0.36 0.38 0.40 0.43 0.48 0.51 0.49"}, "peaks_in_eV_(and_Mb)": {"r²SCAN, whole hole": "534.5 (0.92), 537.7 (0.67), 541.8 (0.50)", "r²SCAN, half a hole": "534.7 (0.97), 537.4 (0.86), 542.8 (0.58), 547.2 (0.57)", "LAK, whole hole": "534.1 (0.96), 537.7 (0.63), 541.7 (0.50)"}, "edge_eV": {"r²SCAN, whole hole": 531.55, "r²SCAN, half a hole": 531.53, "LAK, whole hole": 531.46}, "mean_energy_eV": {"r²SCAN, whole hole": 538.83, "r²SCAN, half a hole": 538.96, "LAK, whole hole": 538.73}}, "absorption_with_the_defect": {"cross-section_in_Mb_at_every_0.5_eV_from_528_eV": {"r²SCAN, whole hole": "0.00 0.00 0.00 0.00 0.00 0.00 0.00 0.00 0.00 0.03 0.11 0.27 0.47 0.61 0.68 0.78 0.91 1.04 1.03 0.89 0.79 0.79 0.90 1.07 1.17 1.07 0.82 0.64 0.61 0.59 0.54 0.49 0.42 0.38 0.40 0.41 0.37 0.33 0.32 0.32 0.35", "r²SCAN, half a hole": "0.00 0.00 0.00 0.00 0.00 0.00 0.00 0.00 0.02 0.07 0.15 0.27 0.42 0.50 0.58 0.71 0.82 0.88 0.90 0.86 0.76 0.73 0.82 0.95 1.05 1.05 0.96 0.91 0.99 1.11 1.01 0.77 0.59 0.53 0.56 0.52 0.44 0.40 0.38 0.38 0.44", "LAK, whole hole": "0.00 0.00 0.00 0.00 0.00 0.00 0.00 0.00 0.00 0.03 0.11 0.27 0.46 0.62 0.71 0.82 0.94 1.00 0.97 0.85 0.76 0.76 0.85 1.02 1.15 1.06 0.81 0.62 0.59 0.59 0.53 0.48 0.43 0.39 0.38 0.39 0.35 0.32 0.32 0.32 0.35"}, "peaks_in_eV_(and_Mb)": {"r²SCAN, whole hole": "536.7 (1.06), 540.0 (1.17)", "r²SCAN, half a hole": "537.0 (0.90), 540.2 (1.07), 542.5 (1.11)", "LAK, whole hole": "536.5 (1.00), 540.0 (1.15)"}, "edge_eV": {"r²SCAN, whole hole": 533.44, "r²SCAN, half a hole": 533.42, "LAK, whole hole": 533.45}, "mean_energy_eV": {"r²SCAN, whole hole": 539.69, "r²SCAN, half a hole": 540.3, "LAK, whole hole": 539.66}}, "change_from_the_perfect_film_eV": {"edge": {"r²SCAN, whole hole": 1.89, "r²SCAN, half a hole": 1.89, "LAK, whole hole": 1.99}, "mean energy": {"r²SCAN, whole hole": 0.85, "r²SCAN, half a hole": 1.34, "LAK, whole hole": 0.94}}, "run_times": ["r²SCAN ground state, with core levels and field gradients, in VASP, 2 runs (168 to 169 atoms): 968 to 1,881 s each on 16 vCPUs (Intel Xeon).", "r²SCAN single point with a core hole, and its absorption at that density, in VASP, 2 runs (168 to 169 atoms): 1,949 to 2,559 s each on 16 vCPUs (AMD EPYC).", "r²SCAN single point with half a core hole, and its absorption at that density, in VASP, 2 runs (168 to 169 atoms): 1,516 to 2,345 s each on 16 vCPUs (AMD EPYC, Intel Xeon).", "LAK single point with a core hole, and its absorption at that density, in VASP, 2 runs (168 to 169 atoms): 2,696 to 3,235 s each on 16 vCPUs (AMD EPYC).", "LAK ground state, with core levels and field gradients, in VASP, 2 runs (168 to 169 atoms): 911 to 1,138 s each on 16 vCPUs (AMD EPYC)."]}